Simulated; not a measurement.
{"formula": "Pu2C2Br", "space_group": "C2/c", "property": "electric field gradients and quadrupole couplings", "method": {"name": "r²SCAN", "program": "dft", "known_error": "In our tests on 74 crystals, none a known magnet or with a U, 83 quadrupole couplings lay typically 10% from the measured ones, but small ones can be far off, and in four salts with nearly degenerate d orbitals Fe's Mössbauer splittings were mostly 1.6 to 3 times too large."}, "notes": ["The gradients are for atoms at rest. Vzz is the tensor's principal value of largest size. A coupling is the size of eQVzz/h, for the isotope's tabulated quadrupole moment Q (Stone, IAEA, INDC(NDS)-0833, 2021).", "Spin–orbit coupling is left out, which can move the gradients at and beside Pu. In our tests it moved some heavy elements' by next to nothing, and Bi's in Bi₂Se₃ by over half.", "The gradients are those of the magnetic state, whose order, uneven filling of the orbitals or slight distortion can give a site a gradient or an asymmetry that the structure's symmetry forbids. Where it makes a site's atoms differ, the largest is given. An NQR line leaves out the hyperfine field of that order, which would split it.", "The remaining notes are on the crystal's structure and ground state.", "A partly filled 5f shell has several states in r²SCAN, and a calculation can end in one that is up to 0.1 eV per atom above the lowest, with another gap and another ranking of the magnetic orders. In our tests, r²SCAN's volumes for metals with moments on plutonium ran from 6% too small to 10% too large.", "The ground state's moments on plutonium are the spins alone, without the orbital moments that spin–orbit coupling brings. The real moments on plutonium, and their order, may be quite different, and in many such metals they vanish.", "DFT can miss strong correlation in the 5f bands of plutonium, so the real states at the Fermi level may be quite different.", "r²SCAN can give a metal moments that are too large, or that the real one lacks, and can choose the wrong order."], "caution": "Some of these results are doubtful; see the notes after them.", "values": {"sites": {"Pu": {"Vzz_1e21_V_per_m2": null}, "C": {"Vzz_1e21_V_per_m2": -3.16, "asymmetry": 0.53}, "Br": {"Vzz_1e21_V_per_m2": 5.45, "asymmetry": 0.82, "Vzz_axis": "at 46° to its shortest bond (to Pu)", "isotope": "79Br", "quadrupole_coupling_size_MHz": 40.7, "highest_NQR_line_MHz": 22.5}}}, "structure": {"cell": {"a": 15.235, "b": 3.985, "c": 6.42, "beta": 100.62}, "sites": [["Pu", "8f", 0.1532, 0.1815, 0.1513], ["C", "8f", 0.2217, 0.3681, 0.5282], ["Br", "4e", 0, 0.7043, 0.25]], "relaxed_in": "r²SCAN", "starting_structure": "a calculated one, made by putting other elements into a structure from the Materials Project or the Crystallography Open Database and relaxing it with the learned potential PET-OMat"}, "ground_state": {"method": "r²SCAN", "program": "dft", "energy_above_hull_meV_per_atom": 0, "magnetic_order": "antiferromagnetic"}, "notes_on_the_results": {"notes": ["In 10²¹ V/m², Vzz comes out as +19.4 (asymmetry 0.99) at Pu. That isn't given as a value, since the f shell may be partly filled, and this calculation can't be relied on for which of its orbitals are filled.", "By Löwdin's projections, Br's p orbital along the axis of Vzz holds 1.69 electrons, and the two across it 1.75 each on average. These counts move charge from anions to cations, so they compare only between sites with like neighbours, and to about 0.03 electron. In our tests an imbalance of under 0.2 electron followed the gradient poorly.", "At C, a coarser mesh of k-points may change the gradient by up to a quarter, or by 0.04 × 10²¹ V/m² where it is small.", "Where the asymmetry is near 1, Vzz's sign and axis say little."]}, "run_times": {"this_property": ["r²SCAN single point with electric field gradients, 2 runs (10 atoms, spin-polarised): 3.1 min (1,080 k-points) and 9.7 min (2,304 k-points) on 16 vCPUs.", "r²SCAN single point (10 atoms, 560 k-points, spin-polarised): 4.0 min on 16 vCPUs (Intel Xeon).", "Together these used 4.5 vCPU-hours."]}}